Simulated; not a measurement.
{"material": "amorphous SiO₂/largely crystalline HfO₂ with an oxide layer of 75% Zr and 25% Y", "family": "dipole layers between amorphous silica and largely crystalline hafnia", "design": {"dopant": "Y", "codopant": "Zr", "share": 75}, "added_cations_1e14_per_cm2": {"Y": 1.81, "Zr": 5.44}, "method": "Learned potentials made this structure. NEP89 quenched the two films, and PET-MAD relaxed them, and then, with every mass set to 25 u, melted the middle of the stack at 5000 K, held it at 3200 K for 4.5 ps, cooled it to 1400 K in 9 ps and then to 100 K, and relaxed it. r²SCAN at 500 eV (PAW, Γ point, dipole correction) then relaxed it for up to 12 steps, towards 0.12 eV/Å. Atoms tagged 0 stayed where the potentials put them, and those tagged 2 moved as one body. The undoped stacks' and crystalline oxides' values were calculated beforehand in the DFT code, with the same PAW files. A threshold shift is the vacuum step of a blank, which is the same stack with a layer of HfO₂, less this stack's.", "check_against_measurements": "This method missed its check: for six elements, differences between mean shifts were 0.32 V off, where 0.25 was allowed and predicting no change gives 0.44. That supports a large change's direction, and not its size. The other quantities are unchecked. Measured with Y alone, in other stacks: −0.14 V for 0.1 nm of its oxide, and −0.22 V for 0.7 nm (Zheng et al., IEEE Transactions on Electron Devices, 2022). No measured shift was compared for Zr.", "limits": "There is no silicon channel, gate metal or fixed charge, and the layer was put at the interface by hand. The potentials have no explicit long-range electrostatics. PET-MAD's energies favour large dipoles more than r²SCAN's do, so it probably exaggerates differences between layers. The slab's free faces can set its gap. The melt's height is fixed by an assumed volume for each oxide, which the added thickness mostly repeats.", "note": "This is one small glass. Its step scatters from glass to glass by 0.6 to 1.2 V, depending on the layer, so only the mean of many is a prediction. A state's shares are as the DFT code divides it among the atoms, and another division would give other shares.", "zero_of_the_shifts": "The blank only adds HfO₂ to HfO₂, which should shift nothing, yet its vacuum step lies 0.26 ± 0.05 V from that of the stack with no layer, for an unknown cause. So the zero of these shifts is unsure by about that much, and those from the blank were mostly more negative than the measured ones. This layer's mean shift is negative from the blank and positive from the stack with no layer, so the calculation doesn't show which way it moves a threshold.", "threshold_shift_of_all_cells_V": {"mean": -0.12, "standard_error": 0.061, "cells": 127, "mean_from_the_stack_with_no_layer": 0.141}, "r2SCAN": {"vacuum_step_hafnia_less_silica_eV": -1.054, "slab_gap_eV": 4.291, "highest_filled_state_shares": {"Si": 0.03, "O": 0.94, "Hf": 0.01, "Y": 0.01, "Zr": 0.01}, "lowest_empty_state_shares": {"Si": 0.0, "O": 0.4, "Hf": 0.59, "Y": 0.0, "Zr": 0.01}, "threshold_shift_V": -0.551, "largest_force_left_eV_per_angstrom": 0.114, "dopants": {"Y": {"effective_coordination_number": 3.9, "oxygen_bond_angstrom": 2.139, "share_of_its_oxygens_on_Si": 0.75, "share_of_its_oxygens_on_Hf": 0.12}, "Zr": {"effective_coordination_number": 4.71, "oxygen_bond_angstrom": 2.039, "share_of_its_oxygens_on_Si": 0.24, "share_of_its_oxygens_on_Hf": 0.64}}, "Si_O_Si_bridges": 41, "oxygens_on_one_Si": 14, "O_O_bonds": 0}, "structure_from_the_learned_potentials": {"cell_angstrom": [10.5, 10.5, 29.0], "elements": "Si Si O O Si O O Si O Si Si Si O O O O Si Si O O O O Si O O O O O Si O Si O O O O O Si O Si O Si O O O O O O O O O Si O Si Si Si Si O Si O O O O O Si Si O O O O O O Si O Hf O Hf O O O O O O O O O Hf O Hf Hf O O O O O O Hf Hf O Hf Hf O O O O O O Hf Hf O Hf Hf Hf O O Hf O Hf O O Hf O Hf O O Hf Hf O Hf O O O O O O Hf O O O O Hf O Hf O O O Y Zr Zr O O O O O O O O Zr Zr Zr O O O O O O Y Zr", "tags": "01100001000110100010110101011010010101101011100000010111000111101101010122212111112121121221121211112112222111212221222222221211222111221122111111111111111111111111111", "positions_angstrom": [[4.136, 7.156, 6.216], [8.24, 9.659, 13.062], [7.812, 2.912, 11.273], [8.192, 3.64, 8.534], [0.783, 10.255, 5.868], [3.46, 0.611, 8.9], [5.888, 6.121, 8.435], [4.01, 6.613, 11.605], [10.328, 5.417, 7.813], [1.398, 2.364, 6.362], [1.23, 7.497, 5.787], [8.988, 4.42, 15.229], [8.163, 8.858, 11.608], [1.045, 3.868, 5.938], [3.857, 5.147, 10.895], [9.166, 0.664, 8.733], [3.33, 0.616, 7.293], [4.938, 7.411, 8.831], [5.056, 6.743, 12.827], [4.761, 0.127, 6.753], [4.521, 0.162, 14.72], [8.124, 5.567, 14.536], [5.347, 4.935, 7.412], [3.241, 0.444, 11.518], [4.253, 4.158, 8.322], [5.72, 1.744, 12.685], [7.31, 9.97, 6.969], [1.005, 6.147, 9.92], [9.493, 8.301, 10.829], [4.71, 5.647, 6.097], [8.69, 3.579, 10.061], [0.608, 2.029, 7.742], [0.932, 1.259, 5.232], [1.207, 0.871, 10.001], [3.703, 7.352, 7.775], [5.464, 3.173, 10.484], [5.804, 9.42, 7.037], [2.886, 2.849, 10.174], [1.029, 5.522, 14.011], [8.168, 1.87, 6.588], [0.017, 1.47, 9.136], [9.794, 10.191, 6.464], [8.837, 8.873, 14.37], [9.044, 0.531, 12.88], [2.604, 7.206, 12.024], [0.265, 6.257, 5.344], [1.03, 7.616, 7.416], [5.348, 8.243, 5.969], [2.071, 10.156, 6.886], [5.714, 8.797, 8.541], [7.937, 3.423, 6.961], [10.018, 2.624, 10.182], [8.584, 0.428, 7.211], [2.792, 1.23, 10.229], [4.111, 3.883, 9.946], [0.052, 5.749, 11.211], [6.418, 3.913, 6.784], [10.377, 4.962, 6.251], [2.784, 7.264, 5.359], [4.542, 7.538, 10.36], [9.906, 7.068, 11.814], [9.251, 4.964, 10.612], [1.361, 2.099, 13.691], [0.256, 6.779, 8.582], [5.908, 0.798, 13.986], [9.525, 7.668, 9.26], [2.973, 2.084, 6.663], [0.147, 9.364, 10.902], [0.846, 8.879, 5.017], [0.609, 4.878, 12.5], [8.918, 4.305, 6.006], [6.262, 3.061, 11.896], [3.504, 0.271, 23.919], [10.124, 7.268, 22.456], [5.99, 2.019, 22.156], [8.442, 5.382, 19.893], [5.988, 5.518, 22.163], [9.817, 2.171, 18.191], [6.856, 5.643, 18.827], [9.771, 5.39, 18.4], [2.15, 7.358, 19.417], [2.214, 0.138, 19.566], [0.739, 9.017, 22.163], [10.26, 7.844, 16.559], [0.736, 5.519, 22.169], [8.209, 8.806, 16.313], [7.366, 3.595, 20.166], [2.211, 2.019, 23.548], [8.211, 1.892, 16.293], [8.753, 3.767, 23.924], [8.713, 2.024, 21.96], [4.645, 2.014, 18.421], [9.93, 0.45, 20.271], [3.466, 2.026, 21.964], [8.129, 8.252, 18.266], [10.124, 3.768, 22.452], [3.204, 2.012, 19.802], [1.757, 9.862, 13.907], [0.646, 3.809, 18.689], [8.524, 1.967, 19.817], [5.989, 9.018, 22.16], [9.678, 7.193, 20.276], [9.876, 3.713, 20.322], [3.465, 9.016, 21.967], [3.502, 3.768, 23.922], [8.711, 5.518, 21.967], [2.21, 5.517, 23.552], [3.434, 8.955, 19.818], [4.471, 9.314, 18.072], [5.847, 0.383, 18.557], [2.21, 9.017, 23.551], [0.634, 0.494, 18.159], [8.753, 0.271, 23.914], [8.751, 7.268, 23.926], [7.459, 9.017, 23.548], [6.673, 1.636, 15.128], [10.127, 0.269, 22.447], [6.311, 3.767, 23.973], [3.461, 5.518, 21.966], [7.461, 2.019, 23.544], [3.501, 7.268, 23.92], [4.877, 0.269, 22.449], [6.314, 0.27, 23.973], [1.061, 3.767, 23.979], [8.924, 9.127, 19.819], [7.459, 5.517, 23.55], [0.171, 9.1, 18.768], [3.318, 5.59, 19.752], [1.064, 0.269, 23.974], [1.061, 7.27, 23.983], [6.311, 7.269, 23.976], [7.438, 0.148, 19.789], [6.542, 10.063, 16.805], [0.841, 7.109, 14.049], [4.873, 3.768, 22.448], [8.713, 9.014, 21.965], [4.664, 3.825, 20.318], [4.527, 7.246, 20.338], [0.739, 2.02, 22.16], [4.874, 7.266, 22.45], [3.085, 8.078, 15.932], [4.878, 8.973, 16.039], [4.667, 0.21, 20.318], [2.11, 3.911, 20.084], [1.518, 0.079, 16.411], [1.988, 9.211, 11.87], [6.159, 5.825, 14.204], [5.941, 3.896, 18.675], [5.159, 4.919, 15.605], [9.028, 2.9, 14.55], [2.508, 5.158, 14.487], [9.176, 0.121, 16.733], [4.277, 5.022, 18.11], [8.368, 3.918, 16.648], [3.173, 2.702, 15.92], [7.132, 2.068, 18.092], [2.469, 1.137, 14.87], [0.379, 7.077, 18.317], [3.32, 4.598, 16.203], [1.737, 5.335, 17.792], [6.678, 9.958, 13.513], [6.336, 7.741, 15.581], [1.822, 2.211, 18.278], [0.059, 4.862, 15.168], [6.236, 4.3, 12.877], [10.03, 2.316, 12.688], [1.261, 8.549, 15.286]]}, "structure_after_r2SCAN": {"cell_angstrom": [10.5, 10.5, 29.0], "elements": "Si Si O O Si O O Si O Si Si Si O O O O Si Si O O O O Si O O O O O Si O Si O O O O O Si O Si O Si O O O O O O O O O Si O Si Si Si Si O Si O O O O O Si Si O O O O O O Si O Hf O Hf O O O O O O O O O Hf O Hf Hf O O O O O O Hf Hf O Hf Hf O O O O O O Hf Hf O Hf Hf Hf O O Hf O Hf O O Hf O Hf O O Hf Hf O Hf O O O O O O Hf O O O O Hf O Hf O O O Y Zr Zr O O O O O O O O Zr Zr Zr O O O O O O Y Zr", "tags": "01100001000110100010110101011010010101101011100000010111000111101101010122212111112121121221121211112112222111212221222222221211222111221122111111111111111111111111111", "positions_angstrom": [[4.136, 7.156, 6.216], [8.452, 9.625, 12.815], [7.846, 2.736, 11.13], [8.192, 3.64, 8.534], [0.783, 10.255, 5.868], [3.46, 0.611, 8.9], [5.888, 6.121, 8.435], [4.153, 6.561, 11.63], [10.328, 5.417, 7.813], [1.398, 2.364, 6.362], [1.23, 7.497, 5.787], [9.122, 4.245, 15.082], [8.37, 9.0, 11.295], [1.045, 3.868, 5.938], [3.997, 5.133, 10.874], [9.166, 0.664, 8.733], [3.33, 0.616, 7.293], [4.938, 7.411, 8.831], [5.371, 6.73, 12.65], [4.761, 0.127, 6.753], [4.723, -0.091, 14.412], [8.398, 5.411, 14.272], [5.347, 4.935, 7.412], [3.312, 0.571, 11.527], [4.253, 4.158, 8.322], [5.766, 1.606, 12.498], [7.31, 9.97, 6.969], [0.984, 6.121, 9.926], [9.641, 8.254, 10.65], [4.71, 5.647, 6.097], [8.701, 3.563, 10.03], [0.608, 2.029, 7.742], [0.932, 1.259, 5.232], [1.199, 0.904, 10.059], [3.703, 7.352, 7.775], [5.467, 3.057, 10.362], [5.804, 9.42, 7.037], [2.852, 2.91, 10.136], [1.119, 5.271, 13.902], [8.168, 1.87, 6.588], [0.027, 1.467, 9.123], [9.794, 10.191, 6.464], [9.057, 8.729, 14.02], [9.269, 0.486, 12.707], [2.8, 7.13, 12.208], [0.265, 6.257, 5.344], [1.03, 7.616, 7.416], [5.348, 8.243, 5.969], [2.071, 10.156, 6.886], [5.714, 8.797, 8.541], [7.937, 3.423, 6.961], [10.087, 2.7, 10.091], [8.584, 0.428, 7.211], [2.796, 1.3, 10.224], [4.142, 3.863, 9.922], [-0.006, 5.708, 11.196], [6.418, 3.913, 6.784], [10.377, 4.962, 6.251], [2.784, 7.264, 5.359], [4.406, 7.592, 10.331], [9.883, 7.064, 11.746], [9.158, 4.958, 10.629], [1.525, 2.085, 13.395], [0.256, 6.779, 8.582], [6.065, 0.648, 13.762], [9.447, 7.577, 9.146], [2.973, 2.084, 6.663], [0.502, 9.048, 10.507], [0.846, 8.879, 5.017], [0.584, 4.73, 12.384], [8.918, 4.305, 6.006], [6.316, 2.922, 11.742], [3.694, 0.1, 23.474], [10.314, 7.098, 22.01], [6.18, 1.848, 21.71], [8.65, 5.245, 19.443], [6.178, 5.347, 21.718], [10.028, 2.028, 17.721], [7.026, 5.523, 18.44], [9.976, 5.232, 17.953], [2.363, 7.201, 18.981], [2.451, -0.004, 19.076], [0.929, 8.846, 21.718], [10.535, 7.757, 16.172], [0.927, 5.348, 21.724], [8.484, 8.594, 15.958], [7.602, 3.449, 19.696], [2.401, 1.849, 23.102], [8.411, 1.666, 15.996], [8.943, 3.597, 23.479], [8.904, 1.853, 21.515], [4.874, 1.834, 17.971], [10.156, 0.307, 19.837], [3.656, 1.855, 21.518], [8.467, 7.953, 17.879], [10.314, 3.598, 22.007], [3.432, 1.872, 19.34], [1.904, 9.659, 13.392], [0.863, 3.655, 18.263], [8.752, 1.797, 19.391], [6.179, 8.847, 21.715], [9.93, 7.022, 19.867], [10.086, 3.543, 19.88], [3.655, 8.846, 21.522], [3.692, 3.597, 23.477], [8.901, 5.347, 21.522], [2.4, 5.346, 23.107], [3.62, 8.785, 19.387], [4.696, 9.123, 17.663], [6.057, 0.193, 18.168], [2.4, 8.846, 23.106], [0.874, 0.331, 17.657], [8.943, 0.1, 23.469], [8.941, 7.098, 23.48], [7.649, 8.846, 23.103], [6.813, 1.506, 14.882], [10.317, 0.098, 22.002], [6.502, 3.596, 23.528], [3.652, 5.347, 21.52], [7.651, 1.849, 23.099], [3.691, 7.097, 23.475], [5.067, 0.098, 22.004], [6.504, 0.1, 23.528], [1.252, 3.596, 23.534], [9.176, 8.968, 19.398], [7.649, 5.346, 23.105], [0.432, 8.963, 18.38], [3.526, 5.414, 19.316], [1.254, 0.099, 23.528], [1.251, 7.1, 23.538], [6.501, 7.098, 23.531], [7.67, -0.071, 19.366], [6.822, 9.852, 16.438], [0.86, 6.824, 13.896], [5.063, 3.597, 22.003], [8.903, 8.844, 21.52], [4.887, 3.643, 19.876], [4.723, 7.078, 19.895], [0.929, 1.85, 21.715], [5.064, 7.096, 22.004], [3.352, 7.89, 15.493], [5.133, 8.756, 15.683], [4.876, 0.039, 19.887], [2.316, 3.73, 19.664], [1.762, -0.093, 15.913], [2.391, 9.044, 11.381], [6.424, 5.704, 14.012], [6.213, 3.74, 18.199], [5.375, 4.727, 15.31], [9.204, 2.749, 14.372], [2.632, 4.895, 14.216], [9.426, -0.078, 16.42], [4.48, 4.777, 17.705], [8.322, 3.751, 16.406], [3.522, 2.389, 15.398], [7.349, 1.832, 17.749], [2.694, 0.924, 14.302], [0.585, 6.938, 17.906], [3.545, 4.26, 15.856], [1.983, 5.168, 17.418], [6.891, 9.865, 13.249], [6.624, 7.524, 15.278], [2.051, 2.08, 17.79], [0.224, 4.6, 15.12], [6.344, 4.188, 12.674], [10.201, 2.284, 12.475], [1.54, 8.372, 14.834]]}, "run_times": ["melt and quench of 2 cells with the learned potential PET-MAD, 64 runs (167 atoms): 2,131 to 6,857 s each on 4 vCPUs (AMD EPYC, Intel Xeon).", "r²SCAN relaxation, 127 runs (167 atoms): 118 to 1,053 s each on 16 vCPUs (AMD EPYC, Intel Xeon).", "HSE06 single point, 4 runs (167 atoms): 379 to 1,100 s each on 16 vCPUs (AMD EPYC)."]}